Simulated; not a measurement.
{"formula": "Sc5Ga2Si", "space_group": "I4/mcm", "property": "Bader charges", "method": {"name": "r²SCAN, with Bader's analysis of the density", "program": "our DFT code", "known_error": "In our tests on over 100 crystals, our DFT code's and VASP's mean charges of an element differed by 0.01 e in the median, and by about 0.3 e at most, in perchlorates, where our DFT code's match a calculation with all the electrons."}, "notes": ["Sites are numbered by element in the order of the structure's list, and are given only where an element's atoms differ by 0.05 e or more.", "A Bader charge is not an oxidation state: in a salt it's usually smaller, and in an alloy it also counts how the atoms share the space.", "Our own script averages the atoms' charges, and gives any maximum of the density on a bond between two like atoms of a non-metal or metalloid to those atoms.", "Electrons between the atoms, as in an electride, count as an atom's unless the density has a maximum there."], "caution": "The crystal's structure or ground state is in some doubt; see the notes after the results.", "values": {"mean_charges_e": {"Sc": 1.35, "Ga": -2.0, "Si": -2.5}, "charges_of_unlike_sites_e": {"Sc1": 1.45, "Sc2": 1.32}, "mean_basin_volumes_Å3": {"Sc": 13.6, "Ga": 28.4, "Si": 35.5}, "electrons_outside_the_atoms_per_formula_unit": 0.24}, "structure": {"cell": {"a": 7.186, "c": 12.574}, "sites": [["Sc", "4c", 0, 0, 0], ["Sc", "16l", 0.1648, 0.6648, 0.1494], ["Ga", "8h", 0.3712, 0.8712, 0], ["Si", "4a", 0, 0, 0.25]], "relaxed_in": "r²SCAN", "starting_structure": "a calculated one from the Alexandria database"}, "ground_state": {"method": "r²SCAN", "program": "our DFT code", "energy_above_hull_meV_per_atom": 49, "magnetic_order": "ferromagnetic", "kind_of_order_is_decided_in_this_method": false}, "notes_on_the_results": {"notes": ["The density has maxima away from the nuclei, whose 0.24 electrons per formula unit belong to no atom.", "The remaining notes are on the crystal's structure and ground state.", "The magnetic order is undecided, since the lowest states are too close to rank with confidence. DFT often gives a metal weak moments that the real one lacks, so this one's may not be real."]}, "run_times": {"this_property": ["Our DFT code, r²SCAN single point with Bader charges (16 atoms, 288 k-points, spin-polarised): 30 s on 16 vCPUs (AMD EPYC)."]}}